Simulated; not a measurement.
{"formula": "Ba3Au2Sn2", "space_group": "C2/m", "property": "optical response and colour of a metal", "method": {"name": "r²SCAN", "program": "dft", "known_error": "In our tests on 21 metals, its reflectance near 633 nm missed the measured one by 4 percentage points in the median, but by 19 to 28 in copper, TiN and AuAl₂, and in an earlier test by 38 in VN."}, "notes": ["The spectrum is that of independent particles, without local fields or spin–orbit coupling. The free electrons' damping isn't calculated, but taken as 0.1 eV. The transitions between bands are smeared by 0.1 eV, and their lifetimes, which would smooth peaks and dips, are left out.", "A reflectance is a flat surface's at normal incidence, and the colour is that of its mirror reflection in daylight. They and ε are means over polarisations. The film is free-standing and has that mean ε, and the sunlight is AM1.5G. The sphere is far smaller than the wavelength, and a value for a range is a mean over photon energy.", "r²SCAN puts the filled d bands of Au too high, so any transitions from them begin too low, in a true metal by some tenths of an eV.", "The lowest plasmon is taken as the first energy at which ε₁ rises through zero with an ε₂ under 2, or under 5 if that zero is sharp. The strongest peak of energy loss can lie far higher. Over 8 eV ε₁ often grazes zero, so the plasmon can be many eV wide, and another zero could have counted. Its energy hasn't been tested against measurement."], "values": {"unscreened_plasma_energy_of_free_electrons_eV": 2.52, "least_unscreened_plasma_energy_over_polarisations_eV": 1.29, "polarisation_of_plasmon_and_onset": "in the direction in which the crystal conducts best", "lowest_plasmon_eV": 9.91, "interband_onset_eV": null, "reflectance_percent": {"450 nm": 38, "550 nm": 43, "633 nm": 43, "650 nm": 43}, "permittivity_at_633_nm": {"ε1": 2.8, "ε2": 13}, "interband_ε2": {"0.5 eV": 20, "0.75 eV": 16, "1 eV": 16, "1.25 eV": 13, "1.5 eV": 12, "2 eV": 13, "3 eV": 8.0, "5 eV": 7.0}, "colour_CIELAB": {"L*": 71, "a*": -2, "b*": 4, "C*": 5}, "sunlight_absorbed_by_an_opaque_piece_percent": 56, "daylight_through_a_10_nm_film_percent": 36, "width_of_hyperbolic_range_eV": 0.1, "absorption_of_a_small_sphere_in_water_um2_per_um3": {"400 to 700 nm": 21, "700 to 1350 nm": 8.3}, "mean_interband_ε2_from_800_to_2500_nm": 15}, "structure": {"cell": {"a": 12.421, "b": 4.974, "c": 8.436, "beta": 110.21}, "sites": [["Ba", "2a", 0, 0, 0], ["Ba", "4i", 0.183, 0, 0.6562], ["Au", "4i", 0.3113, 0, 0.0736], ["Sn", "4i", 0.4722, 0, 0.6536]], "relaxed_in": "r²SCAN", "starting_structure": "a calculated one from the Alexandria database"}, "ground_state": {"method": "r²SCAN", "program": "dft", "energy_above_hull_meV_per_atom": 48, "magnetic_order": "none"}, "notes_on_the_results": {"notes": ["The free electrons' plasma energy is 2.52 eV (3.3 along b, 2.5 at 42° from c and 1.3 at 21° from a). The plasmon is given for light polarised in the direction in which the crystal conducts best. That polarisation's ε₁ first rises through zero at 1.24 eV, but with an ε₂ of 7.9 that is too damped to count as a plasmon. The lowest zero that is sharp, or has little loss, is the plasmon at 9.91 eV.", "For light polarised in the direction in which the crystal conducts best, the ε₂ of the transitions between bands is already over 1 at 0.3 eV, the lowest energy that is looked at, so no onset is given. A clear window, in which it stays under 1 just above the plasmon, is looked for only where the plasmon lies under 5 eV.", "At 633 nm, by axis, ε is −2.1 + 18i at 48° from c, 4.0 + 8.0i along b and 6.5 + 14i at 28° from a. Depending on the polarisation, the reflectance runs from 32 to 54%, a contrast of 22 points.", "The absorption of a small sphere of it in water has no strong, clear peak between 0.5 and 5 eV, but rises to 67 μm² per μm³ by 5 eV. The sphere's plasmon needs ε₁ near −3.5 and a small ε₂.", "From 0.45 eV to 0.55 eV the crystal is hyperbolic: ε₁ is negative for one polarisation and positive for another, and in both larger in size than ε₂. The loss matters least at 0.49 eV, where ε is −32 + 28i along b and 13 + 11i at 19° from a. Its lower end is set by the positive ε₁, and just beyond it ε is 12 + 12i at 22° from a. Its upper end is set by the negative ε₁, and just beyond it ε is −23 + 24i along b."]}, "run_times": {"this_property": ["r²SCAN single point with independent-particle optics (7 atoms, 240 k-points, 120-point k-mesh for the optics, 130 bands, k·p interpolation between the k-points): 95 s on 4 vCPUs (AMD EPYC)."]}}